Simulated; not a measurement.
{"formula": "ZrCoAl", "space_group": "Pnma", "property": "electric field gradients and quadrupole couplings", "method": {"name": "r²SCAN", "program": "dft", "known_error": "In our tests on 74 crystals, 83 quadrupole couplings of various elements lay typically 10% from the measured ones, and within 25% four times in five, though small ones can be far off."}, "notes": ["The gradients are for atoms at rest. Vzz is the tensor's principal value of largest size. A coupling is the size of eQVzz/h, for the isotope's tabulated quadrupole moment Q (Stone, IAEA, INDC(NDS)-0833, 2021).", "The remaining notes are on the crystal's structure and ground state.", "r²SCAN puts the magnetic metals Cr, Fe and Co too low in energy beside many of their compounds, so one that has been made can seem unstable, most of all where that element is among its competing phases."], "caution": "Some of these results are doubtful; see the notes after them.", "structure": {"cell": {"a": 6.229, "b": 4.078, "c": 7.368}, "sites": [["Zr", "4c", 0.029, 0.25, 0.1759], ["Co", "4c", 0.2478, 0.25, 0.8847], ["Al", "4c", 0.1393, 0.25, 0.5606]], "relaxed_in": "r²SCAN", "starting_structure": "a calculated one from the Open Quantum Materials Database"}, "values": {"sites": {"Zr": {"Vzz_1e21_V_per_m2": 4.99, "asymmetry": 0.37, "isotope": "91Zr", "quadrupole_coupling_size_MHz": 21.2, "highest_NQR_line_MHz": 6.21}, "Co": {"Vzz_1e21_V_per_m2": 5.05, "asymmetry": 0.97, "isotope": "59Co", "quadrupole_coupling_size_MHz": 51.3, "highest_NQR_line_MHz": 9.89}, "Al": {"Vzz_1e21_V_per_m2": -1.48, "asymmetry": 0.71, "Vzz_axis": "at 57° to its shortest bond (to Co)", "isotope": "27Al", "quadrupole_coupling_size_MHz": 5.24, "highest_NQR_line_MHz": 1.46}}}, "ground_state": {"method": "r²SCAN", "program": "dft", "energy_above_hull_meV_per_atom": 43, "magnetic_order": "none"}, "notes_on_the_results": {"notes": ["By Löwdin's projections, Al's p orbital along the axis of Vzz holds 0.92 electrons, and the two across it 0.81 each on average. These counts move charge from anions to cations, so they compare only between sites with like neighbours, and to about 0.03 electron. In our tests an imbalance of under 0.2 electron followed the gradient poorly.", "At Zr and Co, a coarser mesh of k-points may change the gradient by up to a quarter, or by 0.04 × 10²¹ V/m² where it is small.", "Where the asymmetry is near 1, Vzz's sign and axis say little.", "The remaining notes are on the crystal's structure and ground state.", "Another structure of this formula, one built by analogy with a form of ZrCoGa, in space group P-62m, lies 32 meV per atom below the crystal."]}, "run_times": {"this_property": ["r²SCAN single point with electric field gradients (12 atoms, 924 k-points): 15 s on 16 vCPUs (AMD EPYC).", "r²SCAN single point with electric field gradients (12 atoms, 450 k-points): 25 s on 4 vCPUs (AMD EPYC).", "r²SCAN single point (12 atoms, 450 k-points): 34 s on 4 vCPUs (AMD EPYC).", "Together these used 7.9 vCPU-minutes."]}}